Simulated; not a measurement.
{"formula": "Sr2GaSiP", "space_group": "P2_1/m", "property": "point defect", "of": {"defect": "Ho on Sr's site", "site": ["Sr", "2e", 0.231, 0.25, 0.964]}, "method": {"name": "HSE06 supercell at one k-point, with the atoms held where r²SCAN+rVV10 left them after a search in PBEsol, and corrected for its size, with the 4f electrons of Ho held in the core, as many as Ho³⁺ has", "program": "VASP 6.6.1, with our DFT code for the band gap and the permittivities, and pydefect 0.10.1 for the correction", "known_error": "This sort of defect wasn't checked systematically, but donors' levels deeper than 0.1 eV were 0.3 eV from measured ones on average, and anion vacancies' 0.5 eV; any level at which the 4f shell of Ho gains or loses an electron is missing, and so is any charge that needs one."}, "notes": ["Charges from +1 to −1 were calculated, in a supercell of 50 atoms whose images lie 10.9 Å apart. There, at one mean-value k-point, away from Γ, VASP relaxed eleven defect structures with PBEsol, and then, with r²SCAN+rVV10, the best at each charge that the defect held. A relaxation stops, often at its first step in the second functional, once it is predicted to gain under 4 meV more in the first or 8 meV in the second, and that gain is counted. One that runs out of steps may have up to 50 meV left. The size correction (after Kumagai and Oba) uses a static permittivity of 17 to 26 by axis. Of two sites it is on the one that is lowest at a charge of +1, by 0.28 eV in PBEsol. Its other charges were started only there, and on another site its levels may differ.", "Only the nearest neighbours are listed, so longer bonds may be left out.", "A shallow level's depth isn't the hybrid's own, since the model takes its mass and permittivity from the study in r²SCAN."], "caution": "Some of these results are doubtful; see the notes after them.", "structure": {"cell": {"a": 7.446, "b": 4.199, "c": 9.317, "beta": 107.5}, "sites": [["Sr", "2e", 0.1842, 0.25, 0.4029], ["Sr", "2e", 0.231, 0.25, 0.964], ["Ga", "2e", 0.5024, 0.25, 0.7344], ["Si", "2e", 0.68, 0.25, 0.3004], ["P", "2e", 0.823, 0.25, 0.8232]], "relaxed_in": "r²SCAN+rVV10", "starting_structure": "a calculated one from the Alexandria database"}, "values": {"host_band_gap_eV": 0.44, "stable_charges": [1, 0], "further_charges_may_be_stable": true, "transition_levels": [{"charges": "+1/0", "above_valence_band_eV": 0.43, "below_conduction_band_eV": 0.01, "kind": "shallow donor"}]}, "ground_state": {"method": "r²SCAN+rVV10", "program": "our DFT code", "energy_above_hull_meV_per_atom": 102, "magnetic_order": "none"}, "notes_on_the_results": {"notes": ["VASP then ran HSE06 on two of the defect's structures and on the perfect cell, with the atoms held. Those are the states that were stable in r²SCAN or might become so, and the hybrid hasn't tested any other charge. The valence-band top is the perfect cell's highest level, moved by r²SCAN's step from its k-point to the true top, and the gap of 0.4 eV is HSE06's by our DFT code.", "As the Fermi level rises through the gap, the defect's charge goes from +1 to 0. (+1/0) is shallow: no deeper state of its electron was found, and a hydrogen-like model with a calculated band mass of 0.42 free-electron masses binds it by roughly 0.013 eV. No negative state was found to be stable in the gap.", "Counting from the valence-band top, the study from r²SCAN+rVV10's energies, in the same gap, has (+1/0) shallow, about 0.013 eV from the conduction-band bottom by a hydrogen-like model.", "At a charge of +1, it has 3 P at 2.67 to 2.75 Å, 1 Ga at 3.34 Å and 2 Si at 3.35 Å, where Sr had 3 P at 2.92 to 3.00 Å, 1 Ga at 3.35 Å and 2 Si at 3.45 Å.", "In HSE06 some of the charge is in a band at a charge of 0, so that state is left out.", "The 4f electrons of Ho are held in the core, so any band edge, level or trapping that they would bring is left out. At a charge of −1 the extra electrons spread widely from each of the search's usual starting structures that settled in PBEsol, whose conduction band lies too low. So four distorted starting structures were relaxed again at a k-point where that band lies 0.25 eV higher. None gave a settled structure with those electrons localised in the gap. A DX centre isn't ruled out.", "These further numbers aren't settled. A state at a charge of 0 isn't counted, since some of the charge is in a band. If it is counted, then by HSE06's own states, at +1 and 0, (+1/0) lies 0.02 eV inside the conduction band. The energy of so spread an electron depends on the cell. At its one k-point, the perfect crystal's lowest empty level lies 0.22 eV above the conduction-band bottom, and the electron gains up to 0.09 eV by exchange with itself.", "The remaining notes are on the crystal's structure and ground state.", "In r²SCAN+rVV10, a gap as narrow as this crystal's is often half the real one, or less."]}, "run_times": {"this_property": ["Our DFT code, r²SCAN single point, 2 runs (10 atoms): 6 s (36 k-points) and 14 s (144 k-points) on 4 vCPUs (AMD EPYC).", "Our DFT code, r²SCAN single point with band energies (10 atoms, 90 k-points, bands at 157 k-points): 9 s on 16 vCPUs (AMD EPYC).", "Our DFT code, r²SCAN single point with band energies, 2 runs (10 atoms): 15 s (90 k-points, bands at 35 k-points) and 36 s (72 k-points, bands at 4 k-points) on 4 vCPUs.", "Our DFT code, HSE06 single point with band energies, 4 runs (10 atoms, 70 k-points): from 1.9 min (bands at 4 k-points) to 9.0 min (bands at 8 k-points) on 16 vCPUs, summing to 18 min.", "Our DFT code, r²SCAN DFPT Γ-point phonons, permittivity and Born charges with their ground state (10 atoms, 144 k-points, further k-points of its own for the field's response): 3.4 min on 16 vCPUs (AMD EPYC).", "pydefect, finite-size charge corrections, 11 runs: 2 to 3 s each on 4 vCPUs, summing to 24 s.", "Its runs, timed or not, include those on the perfect crystal, and the semilocal search for the defect's structures."]}}